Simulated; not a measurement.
{"formula": "Sc2GaF9", "space_group": "P-3m1", "property": "relaxed structure and formation energy", "method": {"name": "r²SCAN", "program": "dft", "known_error": "On oxides and halides in our tests, it missed measured formation enthalpies by 0.07 eV per atom and volumes by 1% on average. Its competing phases and elements may have used any of our builds. Put on one zero, their energies agreed within 0.13 meV per atom in nine of ten, but about one magnetic run in fifty ended in another state."}, "notes": ["The hull is built from a list of measured and predicted phases of these elements, in the same method. Most of those were relaxed by a learned potential and then loosely by DFT, which in a few left the potential's cell as it was.", "In our tests the cohesive energies of 22 transition metals missed by 0.4 eV per atom on average, and a compound carries its elements' errors in proportion.", "A label such as F1 counts that element's sites, in the structure's order.", "The formation energy is relative to hcp Sc (ferromagnetic in r²SCAN, unlike the real metal; the moments lower that metal by about 40 meV per Sc atom), α-Ga and F₂ molecules.", "Our list of phases has no other structure of this formula, so none was compared.", "The gap of a halide in r²SCAN is typically 25 to 35% too narrow, by our tests."], "caution": "Some of these results are doubtful; see the notes after them.", "values": {"formation_energy_eV_per_atom": -3.804, "energy_above_hull_meV_per_atom": 5, "cohesive_energy_eV_per_atom": 5.37, "band_gap_eV": 7.23, "gap_is_direct": false, "least_direct_gap_eV": 7.25, "density_g_per_cm3": 2.99, "volume_Å3_per_atom": 15.28, "magnetic_order": "none", "dimensions_of_bonding": 3, "is_polar": false, "nearest_neighbours_Å": {"Ga–F": 1.89, "Sc–F": 2.01}, "neighbours": {"Sc": "6 F (3 at 2.01 and 3 at 2.02 Å) [ScF₆ octahedron]", "Ga": "6 F at 1.89 Å [GaF₆ octahedron]", "F1": "2 Sc at 2.01 Å (180° apart)", "F2": "1 Ga at 1.89 Å and 1 Sc at 2.02 Å (Ga–F–Sc 179°)"}, "shortest_distances_of_other_pairs_Å": {"Sc–Ga": 3.9}, "lowest_mixture_of_other_formulas": [{"formula": "ScGaF6", "space_group": "R-3", "share_of_atoms": 0.667, "formation_energy_eV_per_atom": -3.585, "structure_is_from": "our own calculations"}, {"formula": "ScF3", "space_group": "Pm-3m", "share_of_atoms": 0.333, "formation_energy_eV_per_atom": -4.256, "structure_is_from": "the Materials Project"}], "energy_above_that_mixture_meV_per_atom": 5}, "structure": {"cell": {"a": 5.568, "c": 6.831}, "sites": [["Sc", "2d", "1/3", "2/3", 0.3244], ["Ga", "1a", 0, 0, 0], ["F", "3f", 0.5, 0, 0.5], ["F", "6i", 0.1603, 0.8397, 0.1582]], "relaxed_in": "r²SCAN", "before_relaxation": {"source": "a calculated one, made by putting other elements into a structure from the Materials Project or the Crystallography Open Database and relaxing it with the learned potential PET-OMat", "space_group": "P-3m1", "cell": {"a": 5.608, "c": 6.983}, "sites": [["Sc", "2d", "1/3", "2/3", 0.3257], ["Ga", "1a", 0, 0, 0], ["F", "3f", 0.5, 0, 0.5], ["F", "6i", 0.1614, 0.8386, 0.159]]}}, "notes_on_the_results": {"notes": ["A learned potential took the relaxation's first steps, and DFT finished it. Its relaxation looked for no distortion of lower symmetry, except any that an order of spins or orbitals brings. A separate calculation of its harmonic phonons, in the same method, gave an imaginary mode. That may mean that the crystal would distort at 0 K. These values are for the structure as given.", "Through its 6 F, Sc shares corners with 3 Sc (Sc–F–Sc 180°) and 3 Ga. Through its 6 F, Ga shares corners with 6 Sc.", "No moments survive from a start with parallel spins.", "The band gap is indirect, from A to Γ. The least direct gap lies at A."]}, "run_times": {"relaxation_and_ground_state": ["r²SCAN single point, 2 runs (12 atoms): 11 s (4×4×4 k-mesh, spin-polarised) and 14 s (288 k-points) on 4 vCPUs (AMD EPYC).", "r²SCAN relaxation (12 atoms, 4×4×4 k-mesh, 5 steps): 8 s on 4 vCPUs (AMD EPYC).", "r²SCAN single point with band energies, 2 runs (12 atoms, 4×4×4 k-mesh): 8 s (bands at 38 k-points) and 9 s (bands at 7 k-points) on 4 vCPUs (AMD EPYC).", "Together these used 3.3 vCPU-minutes."]}}